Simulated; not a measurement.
{"formula": "Lu2GeO5", "space_group": "P2_1/c", "property": "shifts of the vibrations at Γ with pressure", "method": {"name": "harmonic modes at Γ, from force constants by perturbation theory in r²SCAN, in cells with 2% less and more volume, with the shape and atoms relaxed", "program": "The DFT code, with our own scripts for the modes and their slopes", "known_error": "In our tests on 14 insulators without moments, half of 62 measured slopes, all under 10 cm⁻¹ per GPa, were met within 0.4, and nine in ten within 1.1."}, "notes": ["A Grüneisen parameter is −d ln ν/d ln V, and a slope is that times the frequency over the bulk modulus, both at zero pressure and 0 K.", "In our tests, two codes' Grüneisen parameters differed by up to 0.15 for lines above 170 cm⁻¹, and mostly by up to 0.4 for those from 90 to 150, and none under 90 was compared. For a line near 90 cm⁻¹ that pressure softens fast, they were −5.9 and −4.4.", "Polar modes are taken at their transverse frequencies.", "The cell's angles change too, so the axes' changes needn't add up to the volume's.", "The remaining notes are on the crystal's structure and ground state.", "The gap in r²SCAN is typically 20 to 30% too narrow, by our tests."], "caution": "Some of these results are doubtful; see the notes after them.", "structure": {"cell": {"a": 9.167, "b": 6.793, "c": 6.652, "beta": 98.05}, "sites": [["Lu", "4e", 0.0324, 0.1193, 0.2262], ["Lu", "4e", 0.3478, 0.1433, 0.9744], ["Ge", "4e", 0.3002, 0.6039, -0.0203], ["O", "4e", 0.1073, 0.648, 0.969], ["O", "4e", 0.1049, 0.1196, 0.9115], ["O", "4e", 0.281, 0.0672, 0.2734], ["O", "4e", 0.3632, 0.0744, 0.6583], ["O", "4e", 0.404, 0.6835, 0.4853]], "relaxed_in": "r²SCAN", "starting_structure": "a calculated one from the Open Quantum Materials Database"}, "values": {"highest_mode_slope_cm-1_per_GPa": 3.8, "highest_mode_gruneisen_parameter": 0.56, "least_gruneisen_parameter_of_modes_from_50_cm-1": null, "modes": [{"frequency_cm-1": 63, "symmetry": "Ag", "allowed_in": "Raman", "gruneisen_parameter": 1.3, "slope_cm-1_per_GPa": 0.6, "kinetic_energy_and_motion": "Lu 71%, Ge 18%"}, {"frequency_cm-1": 68, "symmetry": "Bg", "allowed_in": "Raman", "gruneisen_parameter": null, "slope_cm-1_per_GPa": null, "kinetic_energy_and_motion": "Lu 73%"}, {"frequency_cm-1": 79, "symmetry": "Au", "allowed_in": "infrared", "gruneisen_parameter": 2.9, "slope_cm-1_per_GPa": 1.8, "kinetic_energy_and_motion": "Lu 90%"}, {"frequency_cm-1": 82, "symmetry": "Bu", "allowed_in": "infrared", "gruneisen_parameter": 1.9, "slope_cm-1_per_GPa": 1.2, "kinetic_energy_and_motion": "Lu 88%"}, {"frequency_cm-1": 84, "symmetry": "Ag", "allowed_in": "Raman", "gruneisen_parameter": -1.0, "slope_cm-1_per_GPa": -0.7, "kinetic_energy_and_motion": "Lu 95%"}, {"frequency_cm-1": 88, "symmetry": "Au", "allowed_in": "infrared", "gruneisen_parameter": 1.6, "slope_cm-1_per_GPa": 1.1, "kinetic_energy_and_motion": "Lu 89%"}, {"frequency_cm-1": 90, "symmetry": "Bg", "allowed_in": "Raman", "gruneisen_parameter": 2.8, "slope_cm-1_per_GPa": 2.0, "kinetic_energy_and_motion": "Lu 77%"}, {"frequency_cm-1": 97, "symmetry": "Ag", "allowed_in": "Raman", "gruneisen_parameter": 2.7, "slope_cm-1_per_GPa": 2.1, "kinetic_energy_and_motion": "Lu 91%"}, {"frequency_cm-1": 110, "symmetry": "Bu", "allowed_in": "infrared", "gruneisen_parameter": 0.8, "slope_cm-1_per_GPa": 0.7, "kinetic_energy_and_motion": "Lu 85%"}, {"frequency_cm-1": 114, "symmetry": "Au", "allowed_in": "infrared", "gruneisen_parameter": 0.2, "slope_cm-1_per_GPa": 0.2, "kinetic_energy_and_motion": "Lu 89%"}, {"frequency_cm-1": 115, "symmetry": "Bg", "allowed_in": "Raman", "gruneisen_parameter": 1.1, "slope_cm-1_per_GPa": 1.0, "kinetic_energy_and_motion": "Lu 41%, O 31%, Ge 29%"}, {"frequency_cm-1": 120, "symmetry": "Ag", "allowed_in": "Raman", "gruneisen_parameter": 1.2, "slope_cm-1_per_GPa": 1.2, "kinetic_energy_and_motion": "Lu 95%"}, {"frequency_cm-1": 124, "symmetry": "Au", "allowed_in": "infrared", "gruneisen_parameter": 0.2, "slope_cm-1_per_GPa": 0.2, "kinetic_energy_and_motion": "Lu 85%"}, {"frequency_cm-1": 131, "symmetry": "Bg", "allowed_in": "Raman", "gruneisen_parameter": 0.8, "slope_cm-1_per_GPa": 0.8, "kinetic_energy_and_motion": "Lu 89%"}, {"frequency_cm-1": 133, "symmetry": "Ag", "allowed_in": "Raman", "gruneisen_parameter": 0.5, "slope_cm-1_per_GPa": 0.5, "kinetic_energy_and_motion": "Lu 83%"}, {"frequency_cm-1": 135, "symmetry": "Au", "allowed_in": "infrared", "gruneisen_parameter": 0.8, "slope_cm-1_per_GPa": 0.9, "kinetic_energy_and_motion": "Lu 58%, Ge 30%"}, {"frequency_cm-1": 136, "symmetry": "Bg", "allowed_in": "Raman", "gruneisen_parameter": 0.1, "slope_cm-1_per_GPa": 0.2, "kinetic_energy_and_motion": "Lu 63%, Ge 27%"}, {"frequency_cm-1": 143, "symmetry": "Ag", "allowed_in": "Raman", "gruneisen_parameter": 0.5, "slope_cm-1_per_GPa": 0.6, "kinetic_energy_and_motion": "Lu 72%, O 17%"}, {"frequency_cm-1": 152, "symmetry": "Bu", "allowed_in": "infrared", "gruneisen_parameter": 1.2, "slope_cm-1_per_GPa": 1.4, "kinetic_energy_and_motion": "Lu 75%"}, {"frequency_cm-1": 162, "symmetry": "Au", "allowed_in": "infrared", "gruneisen_parameter": 1.7, "slope_cm-1_per_GPa": 2.1, "kinetic_energy_and_motion": "Ge 44%, O 42%; shifts GeO₄ groups"}, {"frequency_cm-1": 162, "symmetry": "Ag", "allowed_in": "Raman", "gruneisen_parameter": 2.8, "slope_cm-1_per_GPa": 3.6, "kinetic_energy_and_motion": "Ge 42%, O 40%, Lu 17%"}, {"frequency_cm-1": 163, "symmetry": "Bu", "allowed_in": "infrared", "gruneisen_parameter": 2.0, "slope_cm-1_per_GPa": 2.6, "kinetic_energy_and_motion": "O 40%, Lu 36%, Ge 24%"}, {"frequency_cm-1": 165, "symmetry": "Bg", "allowed_in": "Raman", "gruneisen_parameter": -0.2, "slope_cm-1_per_GPa": -0.3, "kinetic_energy_and_motion": "Lu 64%, O 29%"}, {"frequency_cm-1": 177, "symmetry": "Bu", "allowed_in": "infrared", "gruneisen_parameter": 1.02, "slope_cm-1_per_GPa": 1.4, "kinetic_energy_and_motion": "Lu 44%, O 38%, Ge 18%"}, {"frequency_cm-1": 181, "symmetry": "Ag", "allowed_in": "Raman", "gruneisen_parameter": -0.03, "slope_cm-1_per_GPa": -0.1, "kinetic_energy_and_motion": "Ge 36%, O 34%, Lu 30%"}, {"frequency_cm-1": 182, "symmetry": "Bg", "allowed_in": "Raman", "gruneisen_parameter": 1.57, "slope_cm-1_per_GPa": 2.3, "kinetic_energy_and_motion": "O 35%, Lu 34%, Ge 31%"}, {"frequency_cm-1": 188, "symmetry": "Au", "allowed_in": "infrared", "gruneisen_parameter": 0.88, "slope_cm-1_per_GPa": 1.3, "kinetic_energy_and_motion": "O 58%, Lu 28%"}, {"frequency_cm-1": 195, "symmetry": "Bu", "allowed_in": "infrared", "gruneisen_parameter": 0.74, "slope_cm-1_per_GPa": 1.1, "kinetic_energy_and_motion": "Lu 69%, O 16%"}, {"frequency_cm-1": 198, "symmetry": "Au", "allowed_in": "infrared", "gruneisen_parameter": 0.91, "slope_cm-1_per_GPa": 1.4, "kinetic_energy_and_motion": "O 67%, Ge 22%"}, {"frequency_cm-1": 205, "symmetry": "Bg", "allowed_in": "Raman", "gruneisen_parameter": 0.52, "slope_cm-1_per_GPa": 0.8, "kinetic_energy_and_motion": "Lu 62%, O 33%"}, {"frequency_cm-1": 217, "symmetry": "Bu", "allowed_in": "infrared", "gruneisen_parameter": 0.14, "slope_cm-1_per_GPa": 0.2, "kinetic_energy_and_motion": "O 57%, Ge 27%, Lu 16%"}, {"frequency_cm-1": 221, "symmetry": "Bu", "allowed_in": "infrared", "gruneisen_parameter": 0.04, "slope_cm-1_per_GPa": 0.1, "kinetic_energy_and_motion": "O 76%, Lu 18%"}, {"frequency_cm-1": 221, "symmetry": "Au", "allowed_in": "infrared", "gruneisen_parameter": 0.28, "slope_cm-1_per_GPa": 0.5, "kinetic_energy_and_motion": "O 52%, Lu 27%, Ge 21%"}, {"frequency_cm-1": 223, "symmetry": "Ag", "allowed_in": "Raman", "gruneisen_parameter": 0.17, "slope_cm-1_per_GPa": 0.3, "kinetic_energy_and_motion": "O 75%, Ge 16%"}, {"frequency_cm-1": 229, "symmetry": "Bg", "allowed_in": "Raman", "gruneisen_parameter": 1.53, "slope_cm-1_per_GPa": 2.8, "kinetic_energy_and_motion": "Lu 47%, O 38%, Ge 16%"}, {"frequency_cm-1": 232, "symmetry": "Ag", "allowed_in": "Raman", "gruneisen_parameter": 0.57, "slope_cm-1_per_GPa": 1.1, "kinetic_energy_and_motion": "O 63%, Ge 28%"}, {"frequency_cm-1": 242, "symmetry": "Bg", "allowed_in": "Raman", "gruneisen_parameter": 0.79, "slope_cm-1_per_GPa": 1.5, "kinetic_energy_and_motion": "O 64%, Ge 24%"}, {"frequency_cm-1": 258, "symmetry": "Ag", "allowed_in": "Raman", "gruneisen_parameter": 1.58, "slope_cm-1_per_GPa": 3.2, "kinetic_energy_and_motion": "O 59%, Ge 33%"}, {"frequency_cm-1": 265, "symmetry": "Bg", "allowed_in": "Raman", "gruneisen_parameter": 1.15, "slope_cm-1_per_GPa": 2.4, "kinetic_energy_and_motion": "O 60%, Ge 23%, Lu 17%"}, {"frequency_cm-1": 273, "symmetry": "Au", "allowed_in": "infrared", "gruneisen_parameter": 0.89, "slope_cm-1_per_GPa": 1.9, "kinetic_energy_and_motion": "O 79%; turns GeO₄ groups"}, {"frequency_cm-1": 278, "symmetry": "Bu", "allowed_in": "infrared", "gruneisen_parameter": 0.67, "slope_cm-1_per_GPa": 1.5, "kinetic_energy_and_motion": "O 65%, Ge 28%"}, {"frequency_cm-1": 287, "symmetry": "Bu", "allowed_in": "infrared", "gruneisen_parameter": 1.27, "slope_cm-1_per_GPa": 2.9, "kinetic_energy_and_motion": "O 67%, Ge 29%"}, {"frequency_cm-1": 289, "symmetry": "Ag", "allowed_in": "Raman", "gruneisen_parameter": 1.14, "slope_cm-1_per_GPa": 2.6, "kinetic_energy_and_motion": "O 61%, Ge 30%"}, {"frequency_cm-1": 295, "symmetry": "Bg", "allowed_in": "Raman", "gruneisen_parameter": 1.26, "slope_cm-1_per_GPa": 3.0, "kinetic_energy_and_motion": "O 73%; turns GeO₄ groups"}, {"frequency_cm-1": 295, "symmetry": "Au", "allowed_in": "infrared", "gruneisen_parameter": 1.26, "slope_cm-1_per_GPa": 3.0, "kinetic_energy_and_motion": "O 75%; turns GeO₄ groups"}, {"frequency_cm-1": 308, "symmetry": "Au", "allowed_in": "infrared", "gruneisen_parameter": 0.08, "slope_cm-1_per_GPa": 0.2, "kinetic_energy_and_motion": "O 92%; bends GeO₄ groups"}, {"frequency_cm-1": 310, "symmetry": "Bu", "allowed_in": "infrared", "gruneisen_parameter": null, "slope_cm-1_per_GPa": null, "kinetic_energy_and_motion": "O 84%; stretches Lu–O"}, {"frequency_cm-1": 322, "symmetry": "Bu", "allowed_in": "infrared", "gruneisen_parameter": 0.76, "slope_cm-1_per_GPa": 1.9, "kinetic_energy_and_motion": "O 86%; stretches Lu–O"}, {"frequency_cm-1": 326, "symmetry": "Ag", "allowed_in": "Raman", "gruneisen_parameter": 0.46, "slope_cm-1_per_GPa": 1.2, "kinetic_energy_and_motion": "O 95%; turns GeO₄ groups"}, {"frequency_cm-1": 334, "symmetry": "Bg", "allowed_in": "Raman", "gruneisen_parameter": 1.31, "slope_cm-1_per_GPa": 3.5, "kinetic_energy_and_motion": "O 93%; stretches Lu–O"}, {"frequency_cm-1": 359, "symmetry": "Au", "allowed_in": "infrared", "gruneisen_parameter": 1.06, "slope_cm-1_per_GPa": 3.0, "kinetic_energy_and_motion": "O 81%; stretches Lu–O"}, {"frequency_cm-1": 360, "symmetry": "Ag", "allowed_in": "Raman", "gruneisen_parameter": 0.52, "slope_cm-1_per_GPa": 1.5, "kinetic_energy_and_motion": "O 92%; bends GeO₄ groups"}, {"frequency_cm-1": 367, "symmetry": "Ag", "allowed_in": "Raman", "gruneisen_parameter": 1.34, "slope_cm-1_per_GPa": 3.9, "kinetic_energy_and_motion": "O 93%; stretches Lu–O"}, {"frequency_cm-1": 368, "symmetry": "Bg", "allowed_in": "Raman", "gruneisen_parameter": 0.45, "slope_cm-1_per_GPa": 1.3, "kinetic_energy_and_motion": "O 97%; stretches Lu–O"}, {"frequency_cm-1": 371, "symmetry": "Au", "allowed_in": "infrared", "gruneisen_parameter": 0.48, "slope_cm-1_per_GPa": 1.4, "kinetic_energy_and_motion": "O 80%, Ge 19%; bends GeO₄ groups"}, {"frequency_cm-1": 379, "symmetry": "Bu", "allowed_in": "infrared", "gruneisen_parameter": 1.08, "slope_cm-1_per_GPa": 3.3, "kinetic_energy_and_motion": "O 81%, Ge 17%; bends GeO₄ groups"}, {"frequency_cm-1": 387, "symmetry": "Bu", "allowed_in": "infrared", "gruneisen_parameter": 0.85, "slope_cm-1_per_GPa": 2.6, "kinetic_energy_and_motion": "O 94%; stretches Lu–O"}, {"frequency_cm-1": 390, "symmetry": "Ag", "allowed_in": "Raman", "gruneisen_parameter": 1.24, "slope_cm-1_per_GPa": 3.8, "kinetic_energy_and_motion": "O 98%; bends GeO₄ groups"}, {"frequency_cm-1": 397, "symmetry": "Bg", "allowed_in": "Raman", "gruneisen_parameter": 0.68, "slope_cm-1_per_GPa": 2.1, "kinetic_energy_and_motion": "O 87%; bends GeO₄ groups"}, {"frequency_cm-1": 403, "symmetry": "Au", "allowed_in": "infrared", "gruneisen_parameter": 0.67, "slope_cm-1_per_GPa": 2.1, "kinetic_energy_and_motion": "O 86%; bends GeO₄ groups"}, {"frequency_cm-1": 410, "symmetry": "Bg", "allowed_in": "Raman", "gruneisen_parameter": 0.38, "slope_cm-1_per_GPa": 1.2, "kinetic_energy_and_motion": "O 85%; bends GeO₄ groups"}, {"frequency_cm-1": 417, "symmetry": "Au", "allowed_in": "infrared", "gruneisen_parameter": 1.13, "slope_cm-1_per_GPa": 3.7, "kinetic_energy_and_motion": "O 88%; stretches Lu–O"}, {"frequency_cm-1": 426, "symmetry": "Bu", "allowed_in": "infrared", "gruneisen_parameter": 0.75, "slope_cm-1_per_GPa": 2.5, "kinetic_energy_and_motion": "O 96%; stretches Lu–O"}, {"frequency_cm-1": 432, "symmetry": "Bg", "allowed_in": "Raman", "gruneisen_parameter": 1.01, "slope_cm-1_per_GPa": 3.5, "kinetic_energy_and_motion": "O 87%; bends GeO₄ groups"}, {"frequency_cm-1": 439, "symmetry": "Ag", "allowed_in": "Raman", "gruneisen_parameter": 0.92, "slope_cm-1_per_GPa": 3.2, "kinetic_energy_and_motion": "O 98%; stretches Lu–O"}, {"frequency_cm-1": 447, "symmetry": "Au", "allowed_in": "infrared", "gruneisen_parameter": 1.27, "slope_cm-1_per_GPa": 4.5, "kinetic_energy_and_motion": "O 97%; stretches Lu–O"}, {"frequency_cm-1": 459, "symmetry": "Bg", "allowed_in": "Raman", "gruneisen_parameter": 1.32, "slope_cm-1_per_GPa": 4.8, "kinetic_energy_and_motion": "O 96%; stretches Lu–O"}, {"frequency_cm-1": 467, "symmetry": "Ag", "allowed_in": "Raman", "gruneisen_parameter": 0.86, "slope_cm-1_per_GPa": 3.2, "kinetic_energy_and_motion": "O 91%; bends GeO₄ groups"}, {"frequency_cm-1": 473, "symmetry": "Bu", "allowed_in": "infrared", "gruneisen_parameter": 1.35, "slope_cm-1_per_GPa": 5.1, "kinetic_energy_and_motion": "O 96%; bends GeO₄ groups"}, {"frequency_cm-1": 481, "symmetry": "Ag", "allowed_in": "Raman", "gruneisen_parameter": 1.17, "slope_cm-1_per_GPa": 4.5, "kinetic_energy_and_motion": "O 90%; bends GeO₄ groups"}, {"frequency_cm-1": 492, "symmetry": "Bg", "allowed_in": "Raman", "gruneisen_parameter": 1.08, "slope_cm-1_per_GPa": 4.2, "kinetic_energy_and_motion": "O 92%; bends GeO₄ groups"}, {"frequency_cm-1": 495, "symmetry": "Bu", "allowed_in": "infrared", "gruneisen_parameter": 1.13, "slope_cm-1_per_GPa": 4.4, "kinetic_energy_and_motion": "O 93%; stretches Lu–O"}, {"frequency_cm-1": 509, "symmetry": "Au", "allowed_in": "infrared", "gruneisen_parameter": 0.98, "slope_cm-1_per_GPa": 4.0, "kinetic_energy_and_motion": "O 93%; bends GeO₄ groups"}, {"frequency_cm-1": 530, "symmetry": "Ag", "allowed_in": "Raman", "gruneisen_parameter": 1.32, "slope_cm-1_per_GPa": 5.5, "kinetic_energy_and_motion": "O 98%; stretches Lu–O"}, {"frequency_cm-1": 535, "symmetry": "Bu", "allowed_in": "infrared", "gruneisen_parameter": 1.22, "slope_cm-1_per_GPa": 5.2, "kinetic_energy_and_motion": "O 97%; stretches Lu–O"}, {"frequency_cm-1": 550, "symmetry": "Au", "allowed_in": "infrared", "gruneisen_parameter": 0.98, "slope_cm-1_per_GPa": 4.3, "kinetic_energy_and_motion": "O 99%; stretches Lu–O"}, {"frequency_cm-1": 575, "symmetry": "Bg", "allowed_in": "Raman", "gruneisen_parameter": 1.06, "slope_cm-1_per_GPa": 4.8, "kinetic_energy_and_motion": "O 98%; stretches Lu–O"}, {"frequency_cm-1": 681, "symmetry": "Au", "allowed_in": "infrared", "gruneisen_parameter": 0.54, "slope_cm-1_per_GPa": 2.9, "kinetic_energy_and_motion": "O 90%; stretches Ge–O antisymmetrically"}, {"frequency_cm-1": 686, "symmetry": "Bu", "allowed_in": "infrared", "gruneisen_parameter": 0.77, "slope_cm-1_per_GPa": 4.2, "kinetic_energy_and_motion": "O 90%; stretches Ge–O antisymmetrically"}, {"frequency_cm-1": 689, "symmetry": "Ag", "allowed_in": "Raman", "gruneisen_parameter": 0.82, "slope_cm-1_per_GPa": 4.5, "kinetic_energy_and_motion": "O 90%; stretches Ge–O antisymmetrically"}, {"frequency_cm-1": 692, "symmetry": "Bg", "allowed_in": "Raman", "gruneisen_parameter": 0.56, "slope_cm-1_per_GPa": 3.1, "kinetic_energy_and_motion": "O 89%; stretches Ge–O antisymmetrically"}, {"frequency_cm-1": 724, "symmetry": "Bu", "allowed_in": "infrared", "gruneisen_parameter": 0.66, "slope_cm-1_per_GPa": 3.8, "kinetic_energy_and_motion": "O 87%; stretches Ge–O antisymmetrically"}, {"frequency_cm-1": 745, "symmetry": "Bg", "allowed_in": "Raman", "gruneisen_parameter": 0.64, "slope_cm-1_per_GPa": 3.8, "kinetic_energy_and_motion": "O 89%; stretches Ge–O antisymmetrically"}, {"frequency_cm-1": 747, "symmetry": "Au", "allowed_in": "infrared", "gruneisen_parameter": 0.58, "slope_cm-1_per_GPa": 3.5, "kinetic_energy_and_motion": "O 89%; stretches Ge–O antisymmetrically"}, {"frequency_cm-1": 748, "symmetry": "Ag", "allowed_in": "Raman", "gruneisen_parameter": 0.73, "slope_cm-1_per_GPa": 4.3, "kinetic_energy_and_motion": "O 89%; stretches Ge–O"}, {"frequency_cm-1": 773, "symmetry": "Au", "allowed_in": "infrared", "gruneisen_parameter": 1.26, "slope_cm-1_per_GPa": 7.7, "kinetic_energy_and_motion": "O 85%; stretches Ge–O antisymmetrically"}, {"frequency_cm-1": 779, "symmetry": "Bu", "allowed_in": "infrared", "gruneisen_parameter": 1.12, "slope_cm-1_per_GPa": 7.0, "kinetic_energy_and_motion": "O 88%; stretches Ge–O"}, {"frequency_cm-1": 792, "symmetry": "Ag", "allowed_in": "Raman", "gruneisen_parameter": 1.01, "slope_cm-1_per_GPa": 6.3, "kinetic_energy_and_motion": "O 82%, Ge 18%; stretches Ge–O antisymmetrically"}, {"frequency_cm-1": 803, "symmetry": "Bg", "allowed_in": "Raman", "gruneisen_parameter": 1.0, "slope_cm-1_per_GPa": 6.3, "kinetic_energy_and_motion": "O 94%; stretches Ge–O"}, {"frequency_cm-1": 822, "symmetry": "Au", "allowed_in": "infrared", "gruneisen_parameter": 0.6, "slope_cm-1_per_GPa": 3.9, "kinetic_energy_and_motion": "O 95%; stretches Ge–O"}, {"frequency_cm-1": 837, "symmetry": "Bg", "allowed_in": "Raman", "gruneisen_parameter": 0.73, "slope_cm-1_per_GPa": 4.8, "kinetic_energy_and_motion": "O 88%; stretches Ge–O antisymmetrically"}, {"frequency_cm-1": 846, "symmetry": "Ag", "allowed_in": "Raman", "gruneisen_parameter": 0.59, "slope_cm-1_per_GPa": 3.9, "kinetic_energy_and_motion": "O 96%; stretches Ge–O"}, {"frequency_cm-1": 850, "symmetry": "Bu", "allowed_in": "infrared", "gruneisen_parameter": 0.56, "slope_cm-1_per_GPa": 3.8, "kinetic_energy_and_motion": "O 92%; stretches Ge–O"}], "bulk_modulus_GPa": 126, "percent_change_of_axes_for_1_percent_of_volume": {"a": 0.43, "b": 0.06, "c": 0.53}}, "ground_state": {"method": "r²SCAN", "program": "dft", "energy_above_hull_meV_per_atom": 13, "magnetic_order": "none"}, "notes_on_the_results": {"notes": ["The lines at 68 and 310 cm⁻¹ move too unevenly on the two sides to have a single slope. Squeezing and stretching give Grüneisen parameters of 5.66 and 3.29 at 68 cm⁻¹; 0.48 and 0.00 at 310 cm⁻¹. Any other figure for such a line is the mean of the two sides', and counts as no value.", "A separate calculation of its harmonic spectrum, by frozen waves, found no imaginary mode at its own wavevectors."]}, "run_times": {"this_property": ["r²SCAN relaxation in a fixed cell, 9 runs (32 atoms, 96 k-points): from 28 s to 58 s (both of those: 5 steps) on 16 vCPUs (AMD EPYC), summing to 6.6 min.", "r²SCAN DFPT Γ-point phonons with their ground state, 3 runs (32 atoms, 24 k-points): 3.6 to 4.2 min each on 16 vCPUs (Intel Xeon), summing to 12 min.", "Together these used 4.9 vCPU-hours."]}}